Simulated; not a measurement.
{"formula": "Cs2AgNbS4", "space_group": "Fddd", "property": "band gap", "method": {"name": "HSE06, without phonons or spin–orbit coupling, but for the values that name the coupling", "program": "dft", "known_error": "In our tests on nine compounds of Cu with an early transition metal, HSE06 was usually too wide, by 0.3 eV on average, and in two such oxides of Ag it was within 0.25."}, "notes": ["HSE06's band edges were sought on its k-mesh, at points where the ground state's bands lie at or near their edges, and where its own levels pointed to a narrower gap. So a place that symmetry doesn't fix is usually taken from those bands, and is only rough.", "Coordinates of k are in the reciprocal axes of the conventional cell."], "values": {"band_gap_eV": 3.17, "gap_type": "indirect", "valence_top_at": "near k = (0.51, 0, 0.05)", "conduction_bottom_at": "Γ", "least_direct_gap_eV": 3.27, "least_direct_gap_at": "near k = (0.49, 0.01, 0.02)", "band_gap_with_spin_orbit_eV": 3.16}, "structure": {"origin_choice": 2, "cell": {"a": 5.934, "b": 14.034, "c": 24.375}, "sites": [["Cs", "16g", 0.125, 0.125, 0.4453], ["Ag", "8a", 0.125, 0.125, 0.125], ["Nb", "8b", 0.125, 0.125, 0.625], ["S", "32h", 0.0924, 0.2786, 0.9297]], "relaxed_in": "r²SCAN+rVV10", "starting_structure": "a measured one from the Crystallography Open Database"}, "ground_state": {"method": "r²SCAN+rVV10", "program": "dft", "energy_above_hull_meV_per_atom": 0, "band_gap_eV": 2.5, "magnetic_order": "none"}, "notes_on_the_results": {"notes": ["The gap with spin–orbit coupling is HSE06's, less the 0.01 eV that the coupling takes from the gap in r²SCAN on this structure."]}, "run_times": {"this_property": ["HSE06 single point with band energies (16 atoms, 24 k-points, bands at 2 k-points): 28 s on 32 vCPUs (AMD EPYC).", "r²SCAN single point, 2 runs (16 atoms): 16 s (20 k-points) and 28 s (80 k-points) on 4 vCPUs (AMD EPYC).", "r²SCAN single point with band energies, 3 runs (16 atoms, 20 k-points): from 11 s (bands at 29 k-points) to 14 s (bands at 40 k-points) on 16 vCPUs (AMD EPYC), summing to 38 s.", "r²SCAN single point with band energies (16 atoms, 20 k-points, bands at 15 k-points): 21 s on 4 vCPUs (AMD EPYC).", "r²SCAN+SOC single point with band energies (16 atoms, 20 k-points, with a search for the band edges over many further k-points): 31 s on 16 vCPUs (AMD EPYC).", "Together these used 38 vCPU-minutes.", "Of these, the runs added for a study of the band edges with spin–orbit coupling (methods run: r²SCAN, r²SCAN+SOC) used 23 vCPU-minutes.", "A calculation may also rest on runs that weren't added for it."]}}